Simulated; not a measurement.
{"formula": "C6H12MnN8O2", "space_group": "C2/c", "property": "electronic permittivity and Born charges", "method": {"name": "HSE06 perturbation theory, with the ions held, on the structure from r²SCAN+rVV10, in its magnetic order", "program": "dft", "known_error": "In our tests of HSE06 on 15 magnetic insulators, beside four in which it gave no value or didn't finish, the electronic permittivity was typically 6% from the measured one, and no crystal's mean error was much over 10%, except in two compounds of Eu, whose values were 20 and 51% too high, but no tested crystal was molecular or hydrogen-bonded or was made of layers or chains."}, "notes": ["The indices and the reflectance, at normal incidence, hold well below the gap and above the vibrations, and the polarisability is by Clausius and Mossotti's relation. A single permittivity is a mean over directions, and the single index and the reflectance follow from the mean electronic permittivity. The principal indices are listed lowest first, and the birefringence is their spread.", "Tensors have x along a and y in the plane of a and b, and a Born tensor is that of the atom at its site's listed position, with a row for each direction of the field. An element's sites are numbered in the structure's order.", "The structure's stability wasn't tested in HSE06.", "The remaining notes are on the crystal's structure and ground state.", "r²SCAN makes azides too stable beside N₂. So an azide can seem stable though the real one would release energy by giving off N₂.", "Without a U, the gap in r²SCAN+rVV10 of a compound with moments on an open d shell can be several times too narrow.", "r²SCAN+rVV10 can choose the wrong magnetic order, or give one to a crystal that really has none."], "caution": "Some of these results are doubtful; see the notes after them.", "values": {"electronic_permittivity": 2.77, "refractive_index": 1.67, "principal_refractive_indices": [1.499, 1.65, 1.831], "birefringence": 0.332, "reflectance_below_the_gap": 0.062, "electronic_polarisability_Å3_per_formula_unit": 24.3, "electronic_permittivity_tensor": [[2.47, 0, 0.24], [0, 3.35, 0], [0.24, 0, 2.5]], "born_charges_e": [{"site": "Mn", "mean": 2.6, "tensor": [[2.26, 0.4, 0.14], [-0.51, 3.01, -0.77], [-0.07, 0.51, 2.53]]}, {"site": "C1", "mean": 0.06, "tensor": [[0.12, -0.06, 0.03], [0.59, 0.03, 0.28], [0.05, -0.03, 0.04]]}, {"site": "C2", "mean": 0.25, "tensor": [[0.19, 0.32, 0], [0.94, 0.38, 0.36], [-0.02, 0.12, 0.2]]}, {"site": "C3", "mean": -0.12, "tensor": [[-0.07, -0.21, 0.08], [-0.23, -0.3, 0.16], [-0.04, 0.02, 0]]}, {"site": "O", "mean": -1.35, "tensor": [[-1.56, -0.17, -0.26], [0.05, -1.43, 0.42], [-0.23, 0.08, -1.07]]}, {"site": "N1", "mean": -0.46, "tensor": [[-0.68, 0.16, -0.27], [-0.06, -0.17, 0], [-0.23, 0.1, -0.52]]}, {"site": "N2", "mean": -1.36, "tensor": [[-0.64, -0.3, -0.13], [-0.29, -2.56, -0.91], [-0.1, -1.14, -0.89]]}, {"site": "N3", "mean": 1.52, "tensor": [[0.09, -0.59, 0.22], [-0.94, 3.64, -1.85], [0.43, -1.84, 0.84]]}, {"site": "N4", "mean": -1.53, "tensor": [[-0.52, 0.11, -0.26], [0.43, -2.77, 1.07], [-0.37, 0.8, -1.28]]}, {"site": "H1", "mean": 0.02, "tensor": [[-0.03, 0.04, 0.03], [0.07, 0.03, -0.17], [0.08, -0.11, 0.05]]}, {"site": "H2", "mean": 0.1, "tensor": [[0.12, 0, -0.02], [-0.03, 0.02, -0.03], [-0.02, -0.01, 0.14]]}, {"site": "H3", "mean": 0.12, "tensor": [[0.22, 0.02, -0.06], [0.05, 0.15, -0.02], [0, 0.02, -0.01]]}, {"site": "H4", "mean": 0.06, "tensor": [[0.07, 0.08, -0.06], [0.04, 0.05, 0], [-0.04, 0.07, 0.07]]}, {"site": "H5", "mean": 0.72, "tensor": [[1.18, 0, 0.6], [0.05, 0.23, -0.03], [0.49, 0.01, 0.74]]}, {"site": "H6", "mean": 0.67, "tensor": [[0.38, 0.2, 0.02], [0.34, 1.2, 0.4], [0.02, 0.22, 0.42]]}]}, "structure": {"cell": {"a": 20.08, "b": 7.635, "c": 7.156, "beta": 92.66}, "sites": [["Mn", "4c", 0.25, 0.25, 0], ["C", "8f", 0.0315, 0.1973, 0.7932], ["C", "8f", 0.0325, 0.1036, 0.2922], ["C", "8f", 0.0693, 0.2695, 0.3323], ["O", "8f", 0.1757, 0.064, 0.0626], ["N", "8f", 0.0629, 0.0472, 0.835], ["N", "8f", 0.1824, 0.4668, 0.0641], ["N", "8f", 0.1964, 0.4001, 0.6365], ["N", "8f", 0.2093, 0.265, 0.7097], ["H", "8f", 0.0387, 0.364, 0.4045], ["H", "8f", 0.0582, 0.3175, 0.8293], ["H", "8f", 0.0846, 0.3307, 0.2026], ["H", "8f", 0.1147, 0.2439, 0.4165], ["H", "8f", 0.1368, 0.0513, 0.9727], ["H", "8f", 0.1875, 0.0532, 0.6102]], "relaxed_in": "r²SCAN+rVV10", "starting_structure": "a measured one from the Crystallography Open Database"}, "ground_state": {"method": "r²SCAN+rVV10", "program": "dft", "energy_above_hull_meV_per_atom": 247, "magnetic_order": "antiferromagnetic"}, "notes_on_the_results": {"notes": ["Light that passes straight through the layers has indices of 1.567 and 1.831, which differ by 0.265.", "Where the gap without exact exchange is narrow or closed, as it is here, HSE06's electronic permittivity can be far off.", "The remaining notes are on the crystal's structure and ground state.", "Its volume ends 7% smaller than in the measured structure from which it began. The calculation leaves out thermal and zero-point expansion."]}, "run_times": {"this_property": ["HSE06 single point (58 atoms, 15 k-points, spin-polarised): 68 s on 16 vCPUs (AMD EPYC).", "HSE06 DFPT permittivity and Born charges with their ground state (58 atoms, 15 k-points, further k-points of its own for the field's response, spin-polarised): 12 min on 32 vCPUs (AMD EPYC).", "Together these used 6.6 vCPU-hours."]}}